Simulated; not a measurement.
{"formula": "Sc4Rh5Cu", "space_group": "P4/mmm", "property": "orbital make-up of the electronic states", "method": {"name": "r²SCAN, with Löwdin's projections of the states", "program": "our DFT code", "known_error": "In our tests on 61 crystals, our DFT code and VASP agreed within 0.05 eV on a centre and 1 point on a share nine times in ten, but another choice of orbitals often changes a share by 10 to 60% of itself, and typically moves a centre by 0.1 eV, or by 0.3 for an early metal's d and 0.7 for a metal's p."}, "notes": ["Our DFT code projects the states on free atoms' orbitals, made orthogonal by Löwdin's method, and our own script averages over energy, so counts and shares are approximate.", "A shell's centre is the mean energy of the middle 80% of its filled states, over all its element's atoms, and its marks are the means around their 10% and 90% points. Its count includes its share of the bonds, so a formally empty shell has one too.", "Energies are from the Fermi level, and states are counted down to −12 eV, or −17 for Sc 3d. A shell may have gaps between its marks, so its centre is a mean and needn't be a level. Weight in a distant band can pull a mark far out, and the centre too.", "Densities of states are of both spins, and are converged to about 5%, except beside narrow peaks and in dips. Those at the Fermi level are averaged over about 0.1 eV, so beside a steep edge they take in its tail.", "The rest of the states lies in shells that aren't named, such as most elements' outer s, or in no orbital, as between the atoms. Most metals' empty p shells aren't projected on, so their neighbours' counts and shares take in part of that weight.", "The d shell of Sc is wide enough to take in part of the neighbours' states, so its weight in the filled states and at the Fermi level can be too high."], "structure": {"cell": {"a": 3.192, "c": 15.42}, "sites": [["Sc", "2g", 0, 0, 0.1054], ["Sc", "2g", 0, 0, 0.3166], ["Rh", "1c", 0.5, 0.5, 0], ["Rh", "2h", 0.5, 0.5, 0.2071], ["Rh", "2h", 0.5, 0.5, 0.4121], ["Cu", "1b", 0, 0, 0.5]], "relaxed_in": "r²SCAN", "starting_structure": "a calculated one from the Alexandria database"}, "values": {"filled_shells": {"Sc 3d": {"electrons_per_atom": 1.8, "centre_eV": -2.45, "lower_mark_eV": -4.0, "upper_mark_eV": -0.6}, "Rh 4d": {"electrons_per_atom": 8.4, "centre_eV": -2.54, "lower_mark_eV": -3.9, "upper_mark_eV": -1.0}, "Cu 3d": {"electrons_per_atom": 9.7, "centre_eV": -2.21, "lower_mark_eV": -3.7, "upper_mark_eV": -0.8}}, "states_at_the_fermi_level_per_eV_per_atom": 0.39, "mean_states_per_eV_per_atom_in_ranges_from_the_fermi_level": {"−1.5 to 0 eV": 0.91, "−0.3 to 0 eV": 0.51, "0 to 0.3 eV": 0.31, "0 to 1.5 eV": 0.5}, "shares_at_the_fermi_level_percent": {"Rh 4d": 44, "Sc 3d": 26, "Cu 3d": 7, "the rest": 24}, "states_at_the_fermi_level_per_eV_per_atom_of_its_element": {"Sc 3d": 0.25, "Rh 4d": 0.34, "Cu 3d": 0.27}}, "ground_state": {"method": "r²SCAN", "program": "our DFT code", "energy_above_hull_meV_per_atom": 26, "magnetic_order": "none"}, "notes_on_the_results": {"notes": ["Within 1.5 eV of the Fermi level the density of states, per eV and atom and averaged over about 0.1 eV, is highest (1.27) at the lower end of that range. Within 1.5 eV of the Fermi level it is lowest (0.27) at +0.30 eV."]}, "run_times": {"this_property": ["Our DFT code, r²SCAN single point with density of states (10 atoms, 363 k-points, 2,205-point k-mesh for the density of states): 19 s on 16 vCPUs (AMD EPYC)."]}}